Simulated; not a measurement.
{"formula": "Ba5Sb3F", "space_group": "I4/mcm", "property": "barrier to an ion's migration", "of": {"ion": "Ba", "charge": 2, "mechanism": "interstitial", "path": "the easiest that leads in all three directions"}, "method": {"name": "r²SCAN+rVV10 in a supercell, on paths from nudged elastic bands in the learned potential PET-MAD", "program": "The DFT code, with UPET 0.3.1 and ASE 3.30 for the paths", "known_error": "For insulators' own interstitials we have compared only four barriers with measurements, and plain r²SCAN was 0.2 to 0.4 eV too low for F in three fluorites, and 0.06 for Ag in AgBr."}, "notes": ["The barrier is the least energy, above the lowest form of one isolated interstitial, at which the hops that were found join into one network in three directions. The energy to make the interstitial, its binding to other defects, and zero-point motion are left out.", "The supercell has 72 atoms and repeats every 13.3 Å, with the crystal's lattice held. The interstitial is made by adding Ba²⁺, against a uniform background charge, so no polaron goes with it.", "The potential's own figures and the hops' lengths come from structures that the learned potential PET-MAD relaxed and DFT didn't. The potential was trained on r²SCAN, and has no notion of charge.", "DFT starts each form from the potential's structure, and can relax it into another, so two forms with one energy in DFT may have become the same.", "The limiting hop is that of DFT's path, and needn't be the one that sets the potential's own barrier.", "Within one search, any second potential only recalculates the energies, with no atom moved, and its figures aren't given here.", "An element's sites are numbered in the order in which the structure lists them.", "The search follows a limited number of forms and hops, and can miss a lower path.", "Fixed settings of the search for hops, unless a run says otherwise: BFGS relaxes the defect's forms to 0.015 eV/Å or for 150 steps, whichever comes first. Each hop is first relaxed halfway along, in up to 5 of the roomiest ways past the atoms in between. Only hops that may bear on a barrier, and a few more, get a band, by one of those ways. Another way gets one only if its middle lies below that band's top, so a lower way can be missed. A band starts with 5 to 9 images between its ends, and has springs of 1 eV/Å² and the improved tangent. FIRE moves it to 0.3 eV/Å or for 25 steps, and then, with its top image climbing and looser limits for the others, to 0.04 eV/Å or for 80 steps. A band that passes a resting place is split there. A top image that hasn't settled is then moved on its own, by BFGS. A hop is given up if its ends relax to other places, if over 0.12 eV/Å is left on its top image, or if an atom jumps over 2.2 Å between images. In a larger cell BFGS relaxes each form and saddle to 0.01 eV/Å or for 110 steps, with a saddle kept from moving along its unstable mode, or along its band if none is found. It counts as lost there if its fastest atom's distance to one of its 4 nearest neighbours changes by over 0.3 Å. Any band still running 120 minutes into the search is stopped, and so is any relaxation at 180 minutes.", "Fixed settings of the denser bands in PET-MAD: up to 12 hops that still have no saddle, and may decide the easiest path or the barrier that was asked for, get such bands from two starts, and keep the lower. Those have 7 to 35 images between their ends, whatever number the run has set, and springs of 5 eV/Å². FIRE moves them whole for up to 250 steps, and only then do their top images climb, by BFGS. They are given up 220 minutes into the search, and in this potential the search's other two limits on time are 180 minutes longer than usual.", "Fixed settings of DFT's correction of a hop: it takes up to 10 quasi-Newton steps, which start from the potential's force constants and move no atom over 0.2 Å. They end once the next is predicted to change the energy by under 0.02 eV, or 0.06 after the last that is allowed, and that change is added. A saddle whose first forces reach 0.15 eV/Å (rms) is also tested by a step off it, if any step is left.", "The values leave out spin–orbit coupling.", "The remaining notes are on the crystal's structure and ground state.", "Without spin–orbit coupling, a narrow gap in r²SCAN+rVV10 of a compound of Sb, Te, Hg or Tl can be too wide as well as too narrow.", "With spin–orbit coupling a gap in r²SCAN+rVV10 is usually too narrow, so it needn't be nearer the real one than the gap without."], "caution": "Some of these results are doubtful; see the notes after them.", "structure": {"cell": {"a": 9.401, "c": 15.391}, "sites": [["Ba", "4c", 0, 0, 0], ["Ba", "16l", 0.1532, 0.6532, 0.1426], ["Sb", "4a", 0, 0, 0.25], ["Sb", "8h", 0.3488, 0.8488, 0], ["F", "4b", 0, 0.5, 0.25]], "relaxed_in": "r²SCAN+rVV10", "starting_structure": "a guess, made by putting other elements into another crystal's structure, and relaxing or resizing it with learned potentials"}, "values": {"barrier_in_all_three_directions_eV": 0.22, "hops_calculated_in_DFT": [{"between": "form C and form C", "only_turns_in_place": true, "atoms_move_by_Å": [0.99, 0.95], "saddle_above_the_lowest_form_eV": 0.09}, {"between": "form A and form B", "atoms_move_by_Å": [2.25, 1.52], "saddle_above_the_lowest_form_eV": 0.1}, {"between": "form A and form B", "atoms_move_by_Å": [2.43, 1.52], "saddle_above_the_lowest_form_eV": 0.12}, {"between": "form A and form C", "atoms_move_by_Å": [1.84, 1.56, 1.52], "saddle_above_the_lowest_form_eV": 0.22}], "energy_above_the_lowest_form_eV": {"form A": 0.0, "form B": 0.04, "form C": 0.06}, "neighbours_of_the_ion_that_moves_farthest": {"at_the_limiting_saddle": "3 Sb at 3.13 to 3.37 Å and 1 F at 3.77 Å", "nearest_other_atom_there": "Ba at 3.25 Å", "nearest_Sb_there_had_they_not_moved": "2.39 to 3.61 Å"}, "by_the_learned_potential_alone": {"barrier_in_all_three_directions_without_size_correction_eV": null, "energies_along_the_limiting_hop_without_size_correction_eV": [0.0, 0.04, 0.17, 0.23, 0.22, 0.2, 0.19], "limiting_hop_bows_by_Å": 0.1}}, "ground_state": {"method": "r²SCAN+rVV10", "program": "dft", "energy_above_hull_meV_per_atom": 0, "magnetic_order": "none"}, "notes_on_the_results": {"notes": ["In PET-MAD the perfect supercell is slightly unstable: relaxed from small random shifts, its atoms end up to 0.17 Å from their sites, and its energy falls by 0.8 meV per atom, or 0.06 eV in all. The hops are those of the distorted supercell, with one of each kind standing for the rest, though sites that should be alike differ by 0.02 eV.", "As the potential relaxes it in this supercell, without DFT, the interstitial can rest in several forms. Form A is a pair of Ba atoms 3.12 Å apart, in place of one on a site of Ba2. Form B, which is 0.11 eV higher, is at (0.14, 0.24, 0.22), with 1 F at 2.60 Å, 2 Sb at 3.27 to 3.33 Å and 3 Ba at 3.21 to 3.65 Å. Form C, which is 0.17 eV higher, is a pair of Ba atoms 3.08 Å apart, in place of one on a site of Ba1.", "The barrier isn't corrected for the strain between the defect and its periodic copies, which is often worth 0.1 eV. The potential's correction, from a cell of 288 atoms (24.3 Å), wasn't applied, since not every form and saddle could be followed into that cell. With the larger cell's energies, the potential's own barrier would go from 0.25 to 0.48 eV. No elastic band was run there, and its forms and saddles were only relaxed again, so one of them may have turned into another.", "On the potential's interstitial and saddle, r²SCAN+rVV10 found forces of 0.06 eV/Å (rms). Relaxing them in r²SCAN+rVV10 moved atoms by up to 0.11 Å. That took 1 step for the interstitial and 1 step for the saddle.", "Of 22 candidate hops, the potential has a finished band for 13. The search dropped 7 of the 22 beforehand, for lying over about 5 eV halfway or for sliding to another resting place. With no correction for the cell's size, it has the limiting hop's top at 0.23 eV. The lowest hops that this calculation left to the potential are one from form B to form B, of 1.54 Å along ⟨221⟩, with its top at 0.22 eV; one from form A to form A, in which 3 atoms move together, by 2.93, 1.63 and 1.52 Å, at 0.29 eV; one from form A to form B, in which 2 atoms move together, by 2.00 and 1.52 Å, at 0.29 eV. Those with no finished band include one from form B to form B, of 2.15 Å, whose roughly relaxed middle lies at 0.30 eV.", "The easiest path takes 0.22 eV, by a calculation that rests partly on structures which only the potential relaxed.", "The potential's own barrier has no value, since the interstitial's forms shift against each other by 0.43 eV between supercells of 72 and 288 atoms. Taken as they stand, its energies give 0.25 eV in this supercell."]}, "run_times": {"this_property": ["The learned potential PET-MAD, relaxations and nudged elastic bands for an interstitial's hops, then single points of the smaller cell in PET-OMat (73 atoms, at least 13 paths, minima and saddles relaxed again with 289 atoms): 17 min on 16 vCPUs (AMD EPYC).", "The learned potential PET-MAD, finite-difference Hessian to precondition DFT's steps, 7 runs (73 atoms): 40 to 57 s each on 4 vCPUs, summing to 6.1 min.", "r²SCAN+rVV10 single point, 14 runs (73 atoms, 2 k-points, charged cell): 15 to 50 s each on 16 vCPUs, summing to 5.4 min.", "Together these used 6.3 vCPU-hours."]}}